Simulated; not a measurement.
{"formula": "LiTi2(PO4)3", "space_group": "R-3c", "property": "electric field gradients and quadrupole couplings", "method": {"name": "r²SCAN", "program": "dft", "known_error": "In our tests on 74 crystals, 83 quadrupole couplings of various elements lay typically 10% from the measured ones, and within 25% four times in five, though small ones can be far off."}, "notes": ["The gradients are for atoms at rest. Vzz is the tensor's principal value of largest size. A coupling is the size of eQVzz/h, for the isotope's tabulated quadrupole moment Q (Stone, IAEA, INDC(NDS)-0833, 2021). A site's number counts its element's sites in the structure's order.", "The remaining notes are on the crystal's structure and ground state.", "The gap in r²SCAN is typically 20 to 30% too narrow, by our tests."], "values": {"sites": {"Li": {"Vzz_1e21_V_per_m2": 0.0}, "Ti": {"Vzz_1e21_V_per_m2": 0.057, "asymmetry": 0.0, "Vzz_axis": "along c", "isotope": "49Ti", "quadrupole_coupling_size_MHz": 0.339, "highest_NQR_line_MHz": 0.073}, "P": {"Vzz_1e21_V_per_m2": 1.22, "asymmetry": 0.11}, "O1": {"Vzz_1e21_V_per_m2": 9.61, "asymmetry": 0.06, "isotope": "17O", "quadrupole_coupling_size_MHz": 5.95, "highest_NQR_line_MHz": 1.78}, "O2": {"Vzz_1e21_V_per_m2": 9.33, "asymmetry": 0.36, "isotope": "17O", "quadrupole_coupling_size_MHz": 5.78, "highest_NQR_line_MHz": 1.69}}}, "structure": {"cell": {"a": 8.546, "c": 20.785}, "sites": [["Li", "6b", 0, 0, 0], ["Ti", "12c", 0, 0, 0.1409], ["P", "18e", 0.2909, 0, 0.25], ["O", "36f", 0.0009, 0.1878, 0.1899], ["O", "36f", 0.0233, 0.1879, 0.9203]], "relaxed_in": "r²SCAN", "starting_structure": "a measured one from the Crystallography Open Database"}, "ground_state": {"method": "r²SCAN", "program": "dft", "energy_above_hull_meV_per_atom": 0, "magnetic_order": "none"}, "notes_on_the_results": {"notes": ["At Li, Vzz is under 0.005 in size, and is counted as zero."]}, "run_times": {"this_property": ["r²SCAN single point with electric field gradients (36 atoms, 108 k-points): 10 s on 16 vCPUs (AMD EPYC)."]}}